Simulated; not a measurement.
{"formula": "Na3MgHP2O8", "space_group": "P-1", "property": "Seebeck coefficient against doping and temperature", "of": {"carriers": "electrons"}, "method": {"name": "Boltzmann equation at a constant relaxation time, on HSE06's bands with spin–orbit coupling, as our own script fitted them to its levels and r²SCAN's", "program": "The DFT code and BoltzTraP2 26.3.1", "known_error": "In our only tests with gaps over 1 eV in r²SCAN, on three oxides and TiCoSb, whose gaps reach 2.2 eV, it fell short of all 14 measured coefficients, typically by a third."}, "notes": ["BoltzTraP2 interpolated the bands from 303 k-points that symmetry leaves distinct, and misses further points near the edges by about 1 meV.", "Each mass is that of one parabolic band with as many electrons and the same conductivity or Seebeck coefficient.", "The values without an axis are for grains of all orientations side by side. In so low a symmetry the axes are the conductivity's principal ones, which are found anew at each doping and temperature.", "While one sign of carrier conducts, the coefficient depends on how the relaxation time changes with energy, and not on its length. The second set of values has scattering in proportion to the density of states, which in doped crystals missed measurements by more, nearly always falling short, and sometimes had the wrong sign.", "The highest power factor is sought among the dopings of 10¹⁷ to 10²¹ per cm³ that give the coefficient the carriers' own sign, and leave the Fermi level within 0.5 eV of the gap.", "Doping only moves the Fermi level in the static crystal's bands, which is crude at 10²¹ per cm³. Phonon drag and polarons are left out, and whether the crystal can be so doped or so heated isn't calculated.", "The remaining notes are on the crystal's structure and ground state.", "The gap in r²SCAN is typically 20 to 30% too narrow, by our tests."], "caution": "Some of these results are doubtful; see the notes after them.", "values": {"net_doping_per_cm3": [1e+18, 1e+19, 1e+20, 1e+21], "seebeck_coefficient_microvolt_per_K": {"300 K": [-400, -210, -67, null], "600 K": [-490, -295, -122, null], "900 K": [-544, -347, -163, null]}, "seebeck_coefficient_with_scattering_by_density_of_states_microvolt_per_K": {"300 K": [-352, -168, -44, null], "600 K": [-443, -249, -87, null], "900 K": [-495, -300, -122, null]}, "seebeck_coefficient_by_axis_microvolt_per_K": {"best conducting": {"300 K": [-401, -210, -67, null], "600 K": [-491, -295, -122, null], "900 K": [-544, -347, -163, null]}, "second": {"300 K": [-401, -210, -67, null], "600 K": [-490, -295, -122, null], "900 K": [-544, -347, -163, null]}, "third": {"300 K": [-400, -210, -67, null], "600 K": [-490, -295, -121, null], "900 K": [-543, -347, -163, null]}}, "conductivity_over_relaxation_time_1e18_per_ohm_m_s": {"300 K": [0.057, 0.57, 5.5, null], "600 K": [0.056, 0.56, 5.5, null], "900 K": [0.055, 0.55, 5.4, null]}, "conductivity_over_relaxation_time_by_axis_1e18_per_ohm_m_s": {"best conducting": {"300 K": [0.06, 0.59, 5.8, null], "600 K": [0.059, 0.58, 5.7, null], "900 K": [0.058, 0.57, 5.6, null]}, "second": {"300 K": [0.057, 0.57, 5.5, null], "600 K": [0.056, 0.56, 5.5, null], "900 K": [0.055, 0.55, 5.4, null]}, "third": {"300 K": [0.055, 0.55, 5.3, null], "600 K": [0.054, 0.54, 5.3, null], "900 K": [0.053, 0.53, 5.2, null]}}, "fermi_level_above_the_conduction_band_bottom_eV": {"300 K": [-0.05, 0.02, 0.15, null], "600 K": [-0.17, -0.04, 0.14, null], "900 K": [-0.3, -0.11, 0.12, null]}, "conductivity_mass_in_electron_masses": {"300 K": [0.49, 0.49, 0.51, null], "600 K": [0.5, 0.5, 0.51, null], "900 K": [0.51, 0.51, 0.52, null]}, "seebeck_mass_in_electron_masses": {"300 K": [0.48, 0.49, 0.49, null], "600 K": [0.49, 0.49, 0.49, null], "900 K": [0.49, 0.49, 0.5, null]}, "highest_power_factor_over_relaxation_time_1e10_W_per_m_K2_s": {"300 K": 2.9, "600 K": 8.1, "900 K": 15}, "doping_at_that_power_factor_per_cm3": {"300 K": 3e+19, "600 K": 9e+19, "900 K": 2e+20}, "seebeck_coefficient_at_that_power_factor_microvolt_per_K": {"300 K": -130, "600 K": -131, "900 K": -134}, "gap_of_these_bands_eV": 6.94}, "structure": {"cell": {"a": 5.148, "b": 5.196, "c": 6.806, "alpha": 90.42, "beta": 91.74, "gamma": 117.17}, "sites": [["Na", "1a", 0, 0, 0], ["Na", "2i", 0.3375, 0.7029, 0.713], ["Mg", "1b", 0, 0, 0.5], ["H", "1c", 0, 0.5, 0], ["P", "2i", 0.3384, 0.6451, 0.2568], ["O", "2i", 0.2114, 0.3177, 0.2887], ["O", "2i", 0.2146, 0.783, 0.4006], ["O", "2i", 0.2414, 0.6863, 0.0428], ["O", "2i", 0.3269, 0.2078, 0.7275]], "relaxed_in": "r²SCAN", "starting_structure": "a measured one from the Crystallography Open Database"}, "ground_state": {"method": "r²SCAN", "program": "dft", "energy_above_hull_meV_per_atom": 0, "magnetic_order": "none"}, "notes_on_the_results": {"notes": ["The bands are r²SCAN's, corrected by a fit to HSE06's own levels at 54 k-points. Near the edges the fit misses a point that is left out of it by about 1 meV, on average.", "The bands have a gap of 6.94 eV, against a gap of 5.84 eV in r²SCAN with spin–orbit coupling.", "Within 0.3 eV of their bottom, the conduction bands have minima at Γ (one valley).", "A null Seebeck coefficient at one doping is where the Fermi level would lie over 0.5 eV beyond the gap, which wasn't calculated."]}, "run_times": {"this_property": ["r²SCAN+SOC single point with band energies, 5 runs (15 atoms, 75 k-points): from 12 s (bands at 14 k-points) to 26 s (bands at 123 k-points) on 16 vCPUs (AMD EPYC), summing to 99 s.", "Gaussian-process model of a hybrid's correction to the bands, 3 runs: 3 s each on 4 vCPUs (AMD EPYC), summing to 9 s.", "HSE06+SOC single point with band energies, 2 runs (15 atoms, 24 k-points, light settings): 51 s (bands at 18 k-points) and 57 s (bands at 22 k-points) on 16 vCPUs (AMD EPYC).", "BoltzTraP2, band interpolation and Boltzmann transport (15 atoms, 7 bands, 303 irreducible k-points): 9 s on 4 vCPUs (AMD EPYC).", "BoltzTraP2, band interpolation and search for valleys (15 atoms, 7 bands, 303 irreducible k-points): 8 s on 4 vCPUs (AMD EPYC).", "Together these used 57 vCPU-minutes."]}}